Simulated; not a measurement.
{"formula": "Cs4V2O3(SO4)4", "space_group": "P-1", "property": "electric field gradients and quadrupole couplings", "method": {"name": "r²SCAN", "program": "dft", "known_error": "In our tests on 74 crystals, 83 quadrupole couplings of various elements lay typically 10% from the measured ones, and within 25% four times in five, though small ones can be far off."}, "notes": ["The gradients are for atoms at rest. Vzz is the tensor's principal value of largest size. A coupling is the size of eQVzz/h, for the isotope's tabulated quadrupole moment Q (Stone, IAEA, INDC(NDS)-0833, 2021). A site's number counts its element's sites in the structure's order.", "The remaining notes are on the crystal's structure and ground state.", "In our tests on thirteen oxides of pentavalent V, the gap in r²SCAN was from 13% narrower than the measured one to 30% wider, and more often wider."], "caution": "Some of these results are doubtful; see the notes after them.", "structure": {"cell": {"a": 8.214, "b": 11.085, "c": 11.849, "alpha": 79.83, "beta": 88.7, "gamma": 75.69}, "sites": [["Cs", "2i", 0.0321, 0.2789, 0.4126], ["Cs", "2i", 0.2622, 0.2164, 0.8881], ["Cs", "2i", 0.3185, 0.6895, 0.9014], ["Cs", "2i", 0.45, 0.8091, 0.4954], ["V", "2i", 0.1589, 0.9134, 0.1814], ["V", "2i", 0.2215, 0.5883, 0.2875], ["S", "2i", 0.1049, 0.0119, 0.6702], ["S", "2i", 0.1743, 0.4494, 0.1352], ["S", "2i", 0.3628, 0.0574, 0.2143], ["S", "2i", 0.4291, 0.4647, 0.6881], ["O", "2i", 0.0265, 0.4008, 0.142], ["O", "2i", 0.0741, 0.5758, 0.3734], ["O", "2i", 0.0659, 0.9477, 0.3807], ["O", "2i", 0.0708, 0.0302, 0.7997], ["O", "2i", 0.1267, 0.5935, 0.1338], ["O", "2i", 0.1665, 0.9015, 0.0508], ["O", "2i", 0.1804, 0.0923, 0.1711], ["O", "2i", 0.1962, 0.7543, 0.2536], ["O", "2i", 0.1821, 0.8783, 0.6749], ["O", "2i", 0.2135, 0.0937, 0.6257], ["O", "2i", 0.272, 0.4121, 0.25], ["O", "2i", 0.2841, 0.4193, 0.0419], ["O", "2i", 0.3324, 0.5955, 0.6665], ["O", "2i", 0.3453, 0.3769, 0.6519], ["O", "2i", 0.376, 0.0953, 0.3235], ["O", "2i", 0.3889, 0.9125, 0.2302], ["O", "2i", 0.4066, 0.5393, 0.3864], ["O", "2i", 0.4717, 0.099, 0.1266], ["O", "2i", 0.4984, 0.5772, 0.1945]], "relaxed_in": "r²SCAN", "starting_structure": "a calculated one from the Open Quantum Materials Database"}, "values": {"sites": {"Cs1": {"Vzz_1e21_V_per_m2": -3.75, "asymmetry": 0.53, "isotope": "133Cs", "quadrupole_coupling_size_MHz": 0.311, "highest_NQR_line_MHz": 0.065}, "Cs2": {"Vzz_1e21_V_per_m2": 3.4, "asymmetry": 0.89, "isotope": "133Cs", "quadrupole_coupling_size_MHz": 0.282, "highest_NQR_line_MHz": 0.055}, "Cs3": {"Vzz_1e21_V_per_m2": 2.62, "asymmetry": 0.94, "isotope": "133Cs", "quadrupole_coupling_size_MHz": 0.217, "highest_NQR_line_MHz": 0.042}, "Cs4": {"Vzz_1e21_V_per_m2": -8.57, "asymmetry": 0.5, "isotope": "133Cs", "quadrupole_coupling_size_MHz": 0.711, "highest_NQR_line_MHz": 0.148}, "V1": {"Vzz_1e21_V_per_m2": -2.51, "asymmetry": 0.46, "Vzz_axis": "at 66° to its shortest bond (to O)", "isotope": "51V", "quadrupole_coupling_size_MHz": 3.15, "highest_NQR_line_MHz": 0.661}, "V2": {"Vzz_1e21_V_per_m2": -2.91, "asymmetry": 0.33, "Vzz_axis": "at 61° to its shortest bond (to O)", "isotope": "51V", "quadrupole_coupling_size_MHz": 3.65, "highest_NQR_line_MHz": 0.774}, "S1": {"Vzz_1e21_V_per_m2": 6.16, "asymmetry": 0.17, "isotope": "33S", "quadrupole_coupling_size_MHz": 10.3, "highest_NQR_line_MHz": 5.19}, "S2": {"Vzz_1e21_V_per_m2": -4.48, "asymmetry": 0.82, "isotope": "33S", "quadrupole_coupling_size_MHz": 7.53, "highest_NQR_line_MHz": 4.17}, "S3": {"Vzz_1e21_V_per_m2": -4.21, "asymmetry": 0.9, "isotope": "33S", "quadrupole_coupling_size_MHz": 7.06, "highest_NQR_line_MHz": 3.98}, "S4": {"Vzz_1e21_V_per_m2": 6.14, "asymmetry": 0.24, "isotope": "33S", "quadrupole_coupling_size_MHz": 10.3, "highest_NQR_line_MHz": 5.2}, "O1": {"Vzz_1e21_V_per_m2": 12.2, "asymmetry": 0.23, "isotope": "17O", "quadrupole_coupling_size_MHz": 7.54, "highest_NQR_line_MHz": 2.24}, "O2": {"Vzz_1e21_V_per_m2": 1.96, "asymmetry": 0.95, "isotope": "17O", "quadrupole_coupling_size_MHz": 1.21, "highest_NQR_line_MHz": 0.323}, "O3": {"Vzz_1e21_V_per_m2": 12.8, "asymmetry": 0.29, "isotope": "17O", "quadrupole_coupling_size_MHz": 7.94, "highest_NQR_line_MHz": 2.34}, "O4": {"Vzz_1e21_V_per_m2": 11.3, "asymmetry": 0.25, "isotope": "17O", "quadrupole_coupling_size_MHz": 6.97, "highest_NQR_line_MHz": 2.07}, "O5": {"Vzz_1e21_V_per_m2": 11.9, "asymmetry": 0.67, "isotope": "17O", "quadrupole_coupling_size_MHz": 7.38, "highest_NQR_line_MHz": 2.06}, "O6": {"Vzz_1e21_V_per_m2": -2.03, "asymmetry": 0.84, "isotope": "17O", "quadrupole_coupling_size_MHz": 1.25, "highest_NQR_line_MHz": 0.341}, "O7": {"Vzz_1e21_V_per_m2": 12.0, "asymmetry": 0.65, "isotope": "17O", "quadrupole_coupling_size_MHz": 7.43, "highest_NQR_line_MHz": 2.08}, "O8": {"Vzz_1e21_V_per_m2": -4.38, "asymmetry": 0.85, "isotope": "17O", "quadrupole_coupling_size_MHz": 2.71, "highest_NQR_line_MHz": 0.736}, "O9": {"Vzz_1e21_V_per_m2": 12.5, "asymmetry": 0.24, "isotope": "17O", "quadrupole_coupling_size_MHz": 7.71, "highest_NQR_line_MHz": 2.29}, "O10": {"Vzz_1e21_V_per_m2": 12.4, "asymmetry": 0.28, "isotope": "17O", "quadrupole_coupling_size_MHz": 7.67, "highest_NQR_line_MHz": 2.27}, "O11": {"Vzz_1e21_V_per_m2": 12.1, "asymmetry": 0.67, "isotope": "17O", "quadrupole_coupling_size_MHz": 7.5, "highest_NQR_line_MHz": 2.09}, "O12": {"Vzz_1e21_V_per_m2": 12.2, "asymmetry": 0.25, "isotope": "17O", "quadrupole_coupling_size_MHz": 7.58, "highest_NQR_line_MHz": 2.25}, "O13": {"Vzz_1e21_V_per_m2": 12.5, "asymmetry": 0.22, "isotope": "17O", "quadrupole_coupling_size_MHz": 7.71, "highest_NQR_line_MHz": 2.29}, "O14": {"Vzz_1e21_V_per_m2": 12.2, "asymmetry": 0.29, "isotope": "17O", "quadrupole_coupling_size_MHz": 7.56, "highest_NQR_line_MHz": 2.23}, "O15": {"Vzz_1e21_V_per_m2": 12.4, "asymmetry": 0.26, "isotope": "17O", "quadrupole_coupling_size_MHz": 7.7, "highest_NQR_line_MHz": 2.28}, "O16": {"Vzz_1e21_V_per_m2": 11.8, "asymmetry": 0.66, "isotope": "17O", "quadrupole_coupling_size_MHz": 7.29, "highest_NQR_line_MHz": 2.04}, "O17": {"Vzz_1e21_V_per_m2": 11.1, "asymmetry": 0.24, "isotope": "17O", "quadrupole_coupling_size_MHz": 6.89, "highest_NQR_line_MHz": 2.04}, "O18": {"Vzz_1e21_V_per_m2": 12.2, "asymmetry": 0.26, "isotope": "17O", "quadrupole_coupling_size_MHz": 7.54, "highest_NQR_line_MHz": 2.23}, "O19": {"Vzz_1e21_V_per_m2": 12.7, "asymmetry": 0.34, "isotope": "17O", "quadrupole_coupling_size_MHz": 7.88, "highest_NQR_line_MHz": 2.31}}}, "ground_state": {"method": "r²SCAN", "program": "dft", "energy_above_hull_meV_per_atom": 0, "magnetic_order": "none"}, "notes_on_the_results": {"notes": ["By Löwdin's projections, V1's d orbitals hold 3.23 electrons, and dxy + dx²−y² − (dxz + dyz)/2 − dz² is +0.06, with z along the axis of Vzz; V2's d orbitals hold 3.23 electrons, and dxy + dx²−y² − (dxz + dyz)/2 − dz² is +0.02, with z along the axis of Vzz. These counts move charge from anions to cations, so they compare only between sites with like neighbours, and to about 0.03 electron. A positive imbalance makes Vzz more positive, but uneven p orbitals, which aren't counted, often outweigh it.", "Where the asymmetry is near 1, Vzz's sign and axis say little."]}, "run_times": {"this_property": ["r²SCAN single point with electric field gradients (58 atoms, 45 k-points): 54 s on 16 vCPUs (AMD EPYC).", "r²SCAN single point (58 atoms, 45 k-points): 86 s on 16 vCPUs (AMD EPYC).", "Together these used 37 vCPU-minutes."]}}